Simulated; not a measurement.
{"formula": "BaMnCm2S5", "space_group": "I4/mcm", "property": "band gap", "method": {"name": "HSE06, without phonons or spin–orbit coupling, but for the values that name the coupling", "program": "dft", "known_error": "We have no test on such magnets, and in our tests on four magnetic dioxides of actinides HSE06 missed the measured gap by 0.3 eV on average."}, "notes": ["That is with the moments along c, and is only an estimate, since a magnet's band edges may be other states in the two methods.", "Coordinates of k are in the reciprocal axes of the conventional cell.", "The remaining notes are on the crystal's structure and ground state.", "Nearly all the compounds of Cm from which the hull is built are copies of like elements' compounds, so a missing competing phase is likelier than usual.", "r²SCAN can choose the wrong magnetic order, or give one to a crystal that really has none."], "caution": "The crystal's structure or ground state is in some doubt; see the notes after the results.", "values": {"band_gap_eV": 2.29, "gap_type": "direct", "valence_top_at": "zone-boundary point k = (0, 0, 1)", "conduction_bottom_at": "zone-boundary point k = (0, 0, 1)", "least_direct_gap_eV": 2.29, "band_gap_with_spin_orbit_eV": 2.25}, "structure": {"cell": {"a": 7.815, "c": 13.701}, "sites": [["Ba", "4a", 0, 0, 0.25], ["Mn", "4b", 0, 0.5, 0.25], ["Cm", "8h", 0.162, 0.662, 0], ["S", "4c", 0, 0, 0], ["S", "16l", 0.1519, 0.6519, 0.3678]], "relaxed_in": "r²SCAN", "starting_structure": "a guess, made by putting other elements into another crystal's structure, with its cell estimated from like compounds, by learned potentials and a fit to DFT's volumes"}, "ground_state": {"method": "r²SCAN", "program": "dft", "energy_above_hull_meV_per_atom": 26, "band_gap_eV": 1.62, "band_gap_with_spin_orbit_eV": 1.57, "magnetic_order": "antiferromagnetic"}, "notes_on_the_results": {"notes": ["The valence bands are as high at Γ, to within 0.01 eV.", "The gap with spin–orbit coupling is HSE06's, less the 0.04 eV that the coupling takes from the gap in r²SCAN on this structure.", "The remaining notes are on the crystal's structure and ground state.", "In rougher runs, whose k-points may differ, another magnetic order has nearly the lowest one's energy, and a gap in r²SCAN that is about 0.3 eV narrower."]}, "run_times": {"this_property": ["HSE06 single point (18 atoms, 16 k-points, spin-polarised): 4.5 min on 16 vCPUs (AMD EPYC)."]}}